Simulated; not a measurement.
{"formula": "Co3MnO8", "space_group": "P6_3mc", "property": "phonon spectrum", "method": {"name": "harmonic phonons by finite displacements in r²SCAN+U", "program": "The DFT code for the forces and phonopy 4.13 for the interpolation, with our own scripts for the force constants and sums", "known_error": "In our tests of r²SCAN on magnetic insulators, mostly with a U, the highest optical frequency at Γ, without any longitudinal shift, was typically 1% from the measured one and at worst 35% (17 crystals), and the entropy, which lacks the spins' part, up to 22% too low (4)."}, "notes": ["The force constants are from frozen waves at 4 distinct wavevectors, on a superlattice that is at least 11 Å across.", "The LO–TO splitting is from Born charges and ε∞ found by perturbation theory with PBEsol+U, on the crystal as relaxed in PBEsol+U, with a U of 3.32 eV on Co and 3.9 eV on Mn, so the longitudinal modes and the highest frequency are less sure than the rest.", "The sums over the modes are given whether or not the crystal survives to each temperature, and leave out anharmonicity, thermal expansion and the spins' part.", "An instability between the calculated wavevectors could be missed, as could a weak one to a uniform strain.", "The Debye temperature is that of a Debye spectrum with the same mean frequency, and can lie far from the usual one, which rests on the sound waves.", "The dispersion's lines are in the reciprocal axes of the conventional cell, and run from Γ up to the wave that doubles the primitive cell. A point with * is interpolated, which is least sure for the lowest branches, and can make a real mode imaginary. At ζ = 0 the longitudinal modes have their shift for that direction.", "The remaining notes are on the crystal's structure and ground state.", "In our tests on oxides, the gap in r²SCAN with a U missed measured ones by 0.5 eV on average, and was about as often too wide as too narrow.", "r²SCAN+U can choose the wrong magnetic order, or give one to a crystal that really has none."], "values": {"has_imaginary_modes": false, "highest_frequency_cm-1": 738, "optical_frequencies_at_gamma_cm-1": [124, 124, 188, 202, 204, 204, 211, 242, 242, 268, 268, 296, 296, 315, 315, 327, 329, 342, 342, 377, 378, 386, 386, 394, 394, 466, 478, 478, 478, 478, 484, 486, 486, 506, 511, 511, 512, 512, 519, 519, 532, 532, 537, 537, 545, 549, 567, 567, 577, 577, 590, 590, 593, 593, 601, 601, 606, 606, 621, 644, 652, 661, 662, 662, 662, 665, 665, 687, 738], "frequencies_at_zone_boundary_cm-1": {"A": [77, 77, 77, 77, 123, 123, 207, 207, 232, 232, 232, 232, 276, 276, 276, 276, 330, 330, 330, 330, 351, 351, 385, 385, 391, 391, 391, 391, 473, 473, 479, 479, 479, 479, 484, 484, 510, 510, 512, 512, 512, 512, 531, 531, 536, 536, 536, 536, 572, 572, 572, 572, 592, 592, 592, 592, 603, 603, 603, 603, 624, 624, 649, 649, 663, 663, 664, 664, 664, 664, 732, 732], "L": [124, 124, 136, 136, 188, 188, 196, 196, 246, 246, 247, 247, 262, 262, 291, 291, 309, 309, 322, 322, 327, 327, 343, 343, 356, 356, 390, 390, 441, 441, 485, 485, 498, 498, 505, 505, 517, 517, 522, 522, 528, 528, 529, 529, 541, 541, 545, 545, 567, 567, 570, 570, 581, 581, 587, 587, 612, 612, 615, 615, 618, 618, 634, 634, 643, 643, 672, 672, 684, 684, 702, 702], "M": [128, 129, 143, 159, 163, 176, 194, 202, 217, 247, 248, 261, 271, 275, 285, 291, 302, 314, 319, 321, 330, 331, 338, 344, 351, 361, 383, 402, 435, 441, 477, 486, 490, 503, 508, 512, 516, 517, 518, 521, 522, 529, 530, 533, 541, 545, 547, 551, 558, 562, 574, 576, 579, 582, 590, 592, 606, 610, 614, 617, 617, 622, 634, 635, 641, 645, 670, 677, 677, 679, 697, 716]}, "dispersion_cm-1": {"(ζ, 0, 0)": {"ζ = 0": [0, 0, 0, 124, 124, 188, 202, 204, 204, 211, 242, 242, 268, 268, 296, 307, 315, 317, 327, 329, 342, 342, 377, 378, 386, 386, 394, 394, 466, 478, 478, 478, 484, 485, 486, 486, 506, 511, 511, 512, 512, 519, 525, 532, 537, 537, 545, 546, 549, 567, 577, 577, 577, 590, 590, 593, 601, 601, 605, 606, 621, 639, 644, 652, 661, 662, 662, 662, 665, 687, 693, 738], "ζ = 1/4*": [70, 75, 131, 142, 158, 179, 190, 210, 214, 222, 230, 244, 258, 269, 296, 299, 307, 321, 325, 334, 335, 356, 357, 359, 371, 372, 382, 389, 458, 464, 469, 483, 488, 494, 499, 502, 508, 509, 513, 519, 519, 521, 526, 531, 540, 541, 547, 547, 559, 565, 571, 572, 577, 585, 588, 594, 602, 605, 613, 614, 622, 637, 641, 643, 650, 657, 660, 665, 676, 682, 696, 723], "ζ = 1/2": [128, 129, 143, 159, 163, 176, 194, 202, 217, 247, 248, 261, 271, 275, 285, 291, 302, 314, 319, 321, 330, 331, 338, 344, 351, 361, 383, 402, 435, 441, 477, 486, 490, 503, 508, 512, 516, 517, 518, 521, 522, 529, 530, 533, 541, 545, 547, 551, 558, 562, 574, 576, 579, 582, 590, 592, 606, 610, 614, 617, 617, 622, 634, 635, 641, 645, 670, 677, 677, 679, 697, 716]}, "(ζ, ζ, 0)": {"ζ = 0": [0, 0, 0, 124, 124, 188, 202, 204, 204, 211, 242, 242, 268, 268, 296, 307, 315, 317, 327, 329, 342, 342, 377, 378, 386, 386, 394, 394, 466, 478, 478, 478, 484, 485, 486, 486, 506, 511, 511, 512, 512, 519, 525, 532, 537, 537, 545, 546, 549, 567, 577, 577, 577, 590, 590, 593, 601, 601, 605, 606, 621, 639, 644, 652, 661, 662, 662, 662, 665, 687, 693, 738], "ζ = 1/3*": [138, 149, 149, 174, 174, 174, 200, 227, 234, 234, 245, 245, 251, 267, 267, 287, 289, 289, 327, 327, 342, 342, 343, 356, 356, 367, 397, 397, 401, 418, 487, 487, 503, 506, 508, 508, 519, 519, 522, 525, 525, 526, 526, 530, 541, 543, 550, 550, 563, 564, 565, 565, 589, 589, 589, 591, 596, 596, 615, 625, 631, 631, 638, 638, 644, 644, 670, 670, 673, 676, 700, 700], "ζ = 1/2": [128, 129, 143, 159, 163, 176, 194, 202, 217, 247, 248, 261, 271, 275, 285, 291, 302, 314, 319, 321, 330, 331, 338, 344, 351, 361, 383, 402, 435, 441, 477, 486, 490, 503, 508, 512, 516, 517, 518, 521, 522, 529, 530, 533, 541, 545, 547, 551, 558, 562, 574, 576, 579, 582, 590, 592, 606, 610, 614, 617, 617, 622, 634, 635, 641, 645, 670, 677, 677, 679, 697, 716]}, "(0, 0, ζ)": {"ζ = 0": [0, 0, 0, 124, 124, 188, 202, 204, 204, 211, 242, 242, 268, 268, 296, 296, 315, 315, 327, 342, 342, 362, 377, 386, 386, 388, 394, 394, 466, 478, 478, 478, 478, 484, 486, 486, 506, 511, 512, 512, 515, 519, 519, 532, 532, 537, 537, 545, 567, 567, 577, 577, 590, 590, 593, 593, 601, 601, 606, 606, 612, 621, 646, 652, 661, 662, 662, 664, 665, 665, 710, 738], "ζ = 1/4*": [39, 39, 65, 109, 109, 168, 203, 210, 215, 215, 240, 240, 270, 270, 288, 288, 321, 321, 337, 338, 338, 359, 380, 387, 388, 388, 393, 393, 468, 479, 479, 479, 479, 481, 484, 486, 507, 511, 511, 513, 516, 516, 518, 534, 534, 537, 537, 541, 568, 568, 576, 576, 590, 590, 593, 593, 601, 601, 605, 605, 618, 623, 646, 652, 662, 663, 663, 664, 665, 665, 718, 738], "ζ = 1/2": [77, 77, 77, 77, 123, 123, 207, 207, 232, 232, 232, 232, 276, 276, 276, 276, 330, 330, 330, 330, 351, 351, 385, 385, 391, 391, 391, 391, 473, 473, 479, 479, 479, 479, 484, 484, 510, 510, 512, 512, 512, 512, 531, 531, 536, 536, 536, 536, 572, 572, 572, 572, 592, 592, 592, 592, 603, 603, 603, 603, 624, 624, 649, 649, 663, 663, 664, 664, 664, 664, 732, 732]}}, "density_of_states": {"bin_width_cm-1": 40, "percent_of_modes": [0, 1, 2, 3, 4, 5, 5, 5, 9, 5, 1, 3, 12, 12, 11, 10, 8, 4, 0]}, "mean_frequency_cm-1": 453, "mean_frequency_by_element_cm-1": {"Co": 353, "Mn": 318, "O": 508}, "debye_temperature_of_the_mean_frequency_K": 869, "widest_gap_cm-1": 0, "zero_point_energy_meV_per_atom": 84.3, "vibrational_free_energy_meV_per_atom": {"50 K": 84, "100 K": 84, "200 K": 79, "298 K": 69, "600 K": 7, "1000 K": -130}, "vibrational_entropy_J_per_K_mol_atoms": {"50 K": 0.3, "100 K": 1.8, "200 K": 6.9, "298 K": 12.6, "600 K": 26.6, "1000 K": 38.5}, "isochoric_heat_capacity_J_per_K_mol_atoms": {"50 K": 0.9, "100 K": 3.9, "200 K": 11.6, "298 K": 16.8, "600 K": 22.4, "1000 K": 24.0}, "isochoric_specific_heat_at_298_K_J_per_g_K": 0.56, "mean_on_site_force_constant_N_per_m": {"Co": 530, "Mn": 385, "O": 262}, "rms_displacement_along_one_axis_at_298_K_Å": {"Co": 0.053, "Mn": 0.055, "O": 0.065}, "rms_displacement_along_one_axis_at_0_K_Å": {"Co": 0.033, "Mn": 0.035, "O": 0.049}, "rms_displacement_by_axis_at_298_K_Å": {"Co": {"c": 0.057, "perpendicular to c": 0.05}, "Mn": {"c": 0.053, "perpendicular to c": 0.056}, "O": {"c": 0.069, "perpendicular to c": 0.064}}}, "structure": {"cell": {"a": 5.559, "c": 8.557}, "sites": [["Co", "6c", 0.1673, 0.8327, 0], ["Mn", "2b", "1/3", "2/3", 0.2747], ["O", "2a", 0, 0, 0.1122], ["O", "2b", "1/3", "2/3", 0.8881], ["O", "6c", 0.1651, 0.8349, 0.3943], ["O", "6c", 0.4808, 0.5192, 0.1285]], "relaxed_in": "r²SCAN+U (U = 2.3 eV on Co and 1.7 eV on Mn)", "starting_structure": "a calculated one from the Materials Project"}, "ground_state": {"method": "r²SCAN+U", "program": "dft", "energy_above_hull_meV_per_atom": 153, "magnetic_order": "antiferromagnetic"}, "notes_on_the_results": {"notes": ["The optical frequencies at Γ are without the shift of the longitudinal modes, which takes none above the highest.", "The zone's boundary is listed only where a wave doubles the cell. The softest mode there has 52% of its kinetic energy on Co, 35% on O and 13% on Mn, and moves the atoms mostly perpendicular to c.", "The spectrum has no gap wider than 6 cm⁻¹.", "The forces are those of its calculated antiferromagnetic order at 0 K."]}, "run_times": {"this_property": ["r²SCAN+U single point, 70 runs (spin-polarised): from 27 s (24 atoms, 144 k-points) to 3.6 min (48 atoms, 72 k-points) on 16 vCPUs (AMD EPYC), summing to 2.7 h.", "PBEsol+U single point, 4 runs (24 atoms, 48 k-points, spin-polarised): from 14 s (light settings) to 19 s on 4 vCPUs (AMD EPYC), summing to 65 s.", "PBEsol+U single point, 2 runs (24 atoms, spin-polarised): 20 s (245 k-points) and 23 s (288 k-points) on 16 vCPUs (AMD EPYC).", "PBEsol+U search for the lowest filling of the orbitals, 2 runs (24 atoms, 18 k-points, spin-polarised, light settings): 24 to 83 s each on 4 vCPUs (AMD EPYC).", "PBEsol+U relaxation (24 atoms, 108 k-points, spin-polarised, 6 steps): 22 s on 16 vCPUs (AMD EPYC).", "PBEsol+U single point with band energies, 2 runs (24 atoms, 245 k-points, spin-polarised): 26 s (bands at 31 k-points) and 41 s (bands at 106 k-points) on 16 vCPUs (AMD EPYC).", "PBEsol+U DFPT permittivity and Born charges with their ground state (24 atoms, 144 k-points, 144-point k-mesh for the field's response in a reduced basis, spin-polarised): 7.5 min on 16 vCPUs (AMD EPYC).", "phonopy, phonon spectrum and thermal properties from given force constants (24 atoms): 11 s on 4 vCPUs (Intel Xeon).", "phonopy, phonon density of states from given force constants (24 atoms): 4 s on 4 vCPUs (Intel Xeon).", "phonopy, phonon dispersion from given force constants (24 atoms): 2 s on 4 vCPUs (Intel Xeon).", "Together these used 46 vCPU-hours."]}}